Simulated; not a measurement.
{"formula": "Ta5Mn", "space_group": "C2/m", "property": "electric field gradients and quadrupole couplings", "method": {"name": "r²SCAN", "program": "dft", "known_error": "In our tests on 74 crystals, 83 quadrupole couplings of various elements lay typically 10% from the measured ones, and within 25% four times in five, though small ones can be far off."}, "notes": ["The gradients are for atoms at rest. Vzz is the tensor's principal value of largest size. A coupling is the size of eQVzz/h, for the isotope's tabulated quadrupole moment Q (Stone, IAEA, INDC(NDS)-0833, 2021). A site's number counts its element's sites in the structure's order.", "Spin–orbit coupling is left out, which can move the gradients at and beside Ta. In our tests it moved some heavy elements' by next to nothing, and Bi's in Bi₂Se₃ by over half."], "caution": "Some of these results are doubtful; see the notes after them.", "values": {"sites": {"Ta1": {"Vzz_1e21_V_per_m2": 5.17, "asymmetry": 0.82, "isotope": "181Ta", "quadrupole_coupling_size_MHz": 396, "highest_NQR_line_MHz": 78.8}, "Ta2": {"Vzz_1e21_V_per_m2": 3.59, "asymmetry": 0.79, "isotope": "181Ta", "quadrupole_coupling_size_MHz": 275, "highest_NQR_line_MHz": 55.1}, "Ta3": {"Vzz_1e21_V_per_m2": -3.9, "asymmetry": 0.88, "isotope": "181Ta", "quadrupole_coupling_size_MHz": 299, "highest_NQR_line_MHz": 58.6}, "Mn": {"Vzz_1e21_V_per_m2": -2.33, "asymmetry": 0.77, "Vzz_axis": "along c", "isotope": "55Mn", "quadrupole_coupling_size_MHz": 18.6, "highest_NQR_line_MHz": 5.12}}}, "structure": {"cell": {"a": 10.3, "b": 3.18, "c": 6.495, "beta": 108.78}, "sites": [["Ta", "2a", 0, 0, 0], ["Ta", "4i", 0.3382, 0, 0.1818], ["Ta", "4i", 0.3434, 0, 0.6588], ["Mn", "2c", 0, 0, 0.5]], "relaxed_in": "r²SCAN", "starting_structure": "a calculated one from the Alexandria database"}, "ground_state": {"method": "r²SCAN", "program": "dft", "energy_above_hull_meV_per_atom": 69, "magnetic_order": "none"}, "notes_on_the_results": {"notes": ["By Löwdin's projections, Mn's d orbitals hold 5.94 electrons, and dxy + dx²−y² − (dxz + dyz)/2 − dz² is −0.06, with z along the axis of Vzz. These counts move charge from anions to cations, so they compare only between sites with like neighbours, and to about 0.03 electron. A positive imbalance makes Vzz more positive, but uneven p orbitals, which aren't counted, often outweigh it.", "At Ta1, Ta2 and Ta3, a coarser mesh of k-points may change the gradient by up to a quarter, or by 0.04 × 10²¹ V/m² where it is small.", "Where the asymmetry is near 1, Vzz's sign and axis say little.", "The remaining notes are on the crystal's structure and ground state.", "Another structure of this formula, one from Alexandria in space group P4/mmm, lies 16 meV per atom below the crystal."]}, "run_times": {"this_property": ["r²SCAN single point with electric field gradients, 2 runs (6 atoms): 11 s (1,920 k-points) and 16 s (3,888 k-points) on 16 vCPUs (AMD EPYC).", "r²SCAN single point (6 atoms, 972 k-points): 34 s on 4 vCPUs (Intel Xeon).", "Together these used 9.5 vCPU-minutes."]}}